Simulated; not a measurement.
{"formula": "HgTl2Te", "space_group": "R-3m", "property": "relaxed structure and formation energy", "method": {"name": "r²SCAN+rVV10", "program": "our DFT code"}, "notes": ["The hull is built from a list of measured and predicted phases of these elements, in the same method. Most of those were relaxed by a learned potential and then loosely by DFT, which in a few left the potential's cell as it was.", "Without spin–orbit coupling, which lowers free atoms of Tl, Pb, Bi and Po, the cohesive energy is too high.", "The formation energy is relative to solid Hg, hcp Tl and trigonal Te.", "With spin–orbit coupling a gap in r²SCAN+rVV10 is usually too narrow, so it needn't be nearer the real one than the gap without."], "caution": "Some of these results are doubtful; see the notes after them.", "values": {"formation_energy_eV_per_atom": -0.233, "energy_above_hull_meV_per_atom": 23, "cohesive_energy_eV_per_atom": 2.22, "band_gap_eV": 0.29, "gap_is_direct": false, "least_direct_gap_eV": 1.14, "density_g_per_cm3": 9.53, "volume_Å3_per_atom": 32.09, "magnetic_order": "none", "formation_energy_with_spin_orbit_eV_per_atom": -0.178, "band_gap_with_spin_orbit_eV": 0.0, "states_at_fermi_level_with_spin_orbit_per_eV_per_atom": 0.005, "dimensions_of_bonding": 3, "is_polar": false, "nearest_neighbours_Å": {"Hg–Tl": 3.22, "Tl–Te": 3.28}, "neighbours": {"Hg": "6 Tl at 3.22 Å [octahedron, angles 77 to 103°]", "Tl": "3 Hg at 3.22 Å and 3 Te at 3.28 Å", "Te": "6 Tl at 3.28 Å [TeTl₆ octahedron, angles 80 to 100°]"}, "lowest_mixture_of_other_formulas": [{"formula": "Tl2Te", "space_group": "C2/c", "share_of_atoms": 0.75, "formation_energy_eV_per_atom": -0.342, "structure_is_from": "the Materials Project"}, {"formula": "Hg", "share_of_atoms": 0.25}], "energy_above_that_mixture_meV_per_atom": 23}, "structure": {"cell": {"a": 5.029, "c": 17.582}, "sites": [["Hg", "3a", 0, 0, 0], ["Tl", "6c", 0, 0, 0.2537], ["Te", "3b", 0, 0, 0.5]], "relaxed_in": "r²SCAN+rVV10", "before_relaxation": {"source": "a calculated one from the Alexandria database", "space_group": "C2/m", "cell": {"a": 8.711, "b": 5.143, "c": 6.969, "beta": 115.86}, "sites": [["Hg", "2a", 0, 0, 0], ["Tl", "4i", 0.2494, 0, 0.7447], ["Te", "2d", 0, 0.5, 0.5]]}}, "notes_on_the_results": {"notes": ["DFT reaches this structure both by itself and after a learned potential has taken the relaxation's first steps. No distortion of lower symmetry was looked for, except any that an order of spins or orbitals brings, so the crystal may be unstable against one.", "The values with spin–orbit coupling rest on a further run, with no atom moved. All the others leave it out. In our tests on six compounds, our DFT code and VASP differed by 0.01 eV per atom on average in the coupling's effect on the formation energy. The states at the Fermi level that it has with the coupling are averaged over about 0.1 eV, and the mesh of k-points doesn't resolve so few.", "With a gap as narrow as this crystal's, r²SCAN+rVV10 can put the wrong valley lowest, as it does in Ge.", "The crystal's relaxation began in space group C2/m with 4 atoms in the primitive cell, and ended within 0.03 Å of the higher symmetry of space group R-3m.", "Through its 3 Te, Tl shares edges with 3 Tl, and corners with 9 Tl (Tl–Te–Tl 100 to 180°). That count leaves out Hg.", "No other structure of this formula was found to lie lower.", "No moments survive from a start with parallel spins.", "The band gap is indirect, from the zone-boundary point k = (0, 0, 1.5) to a point near k = (0.2, 0.2, 1.5). The least direct gap lies at the zone-boundary point k = (0.5, 0, 0.5). Here k is in the reciprocal axes of the conventional cell.", "With spin–orbit coupling it has no gap, as the valence and conduction bands overlap by at least 0.09 eV.", "In r²SCAN+rVV10, a gap as narrow as this crystal's is often half the real one, or less."], "on_the_method": {"known_error": "On compounds with a large volume per atom in our tests, it missed measured formation enthalpies by 0.06 eV per atom and volumes by 1.7% on average. Its competing phases and elements may have used any of our builds. Put on one zero, their energies agreed within 0.13 meV per atom in nine of ten, but about one magnetic run in fifty ended in another state."}}, "run_times": {"relaxation_and_ground_state": ["The learned potential PET-MAD, first guess at the structure, which DFT may not use (4 atoms): 13 s on 4 vCPUs (Intel Xeon).", "Our DFT code, r²SCAN+rVV10 single point, 5 runs (4 atoms): from 5 s (75 k-points, spin-polarised) to 11 s (360 k-points) on 4 vCPUs (Intel Xeon), summing to 38 s.", "Our DFT code, r²SCAN+rVV10 relaxation, 5 runs (4 atoms): from 8 s (72 k-points, 4 steps) to 39 s (300 k-points, 5 steps) on 4 vCPUs (Intel Xeon), summing to 1.8 min.", "Our DFT code, r²SCAN+rVV10 single point with band energies, 4 runs (4 atoms, 180 k-points): from 6 s (bands at 34 k-points) to 13 s (bands at 241 k-points) on 4 vCPUs (Intel Xeon), summing to 43 s.", "Our DFT code, r²SCAN+rVV10+SOC single point with band energies (4 atoms, 96 k-points, bands at 11 k-points): 13 s on 4 vCPUs (Intel Xeon 6975P-C).", "Our DFT code, r²SCAN+rVV10+SOC single point with density of states (4 atoms, 1,152 k-points): 19 s on 16 vCPUs (AMD EPYC).", "Together these used 19 vCPU-minutes."]}}